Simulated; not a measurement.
{"formula": "PbUO4", "space_group": "Pbcm", "property": "point defect", "of": {"defect": "Bi on Pb's site"}, "method": {"name": "r²SCAN supercell at one k-point, searched from several starting structures in PBEsol, corrected for its size, and set against HSE06's band edges", "program": "VASP 6.6.1, with our DFT code for the band edges and the permittivity, and pydefect 0.10.1 for the correction"}, "notes": ["Charges from +1 to −1 were calculated, in a supercell of 48 atoms whose images lie 9.7 Å apart. There, at one mean-value k-point, away from Γ, VASP relaxed 15 defect structures with PBEsol, and then, with r²SCAN, the best at each charge that the defect held. A relaxation stops, often at its first step in the second functional, once it is predicted to gain under 4 meV more in the first or 8 meV in the second, and that gain is counted. One that runs out of steps may have up to 50 meV left. The size correction (after Kumagai and Oba) uses a static permittivity of 24 to 52 by axis.", "Each charge's spin was chosen at a k-point that splits degenerate levels, and in PBEsol unless another came close there, so a higher one may be the true one. Only the nearest neighbours are listed, so longer bonds may be left out. In such a compound of Pb, HSE06's gap may be too wide as well as too narrow, and the levels' depths err with it. The edges' error also passes into the formation energies of charged states, and of those with a shallow or localised carrier.", "The remaining notes are on the crystal's structure and ground state.", "Where empty 5f levels set the gap, that in r²SCAN can be far narrower than a hybrid functional's, and we haven't tested it against measurement.", "With spin–orbit coupling a gap in r²SCAN is usually too narrow, so it needn't be nearer the real one than the gap without."], "caution": "Some of these results are doubtful; see the notes after them.", "structure": {"cell": {"a": 5.586, "b": 7.98, "c": 8.248}, "sites": [["Pb", "4d", 0.4947, 0.2049, 0.25], ["U", "4a", 0, 0, 0], ["O", "4c", 0.8425, 0.25, 0], ["O", "4d", 0.1357, 0.0395, 0.25], ["O", "8e", 0.2963, 0.0863, 0.5782]], "relaxed_in": "r²SCAN", "starting_structure": "a calculated one from the Materials Project"}, "values": {"host_band_gap_eV": 3.14, "stable_charges": [1, 0], "further_charges_may_be_stable": true, "transition_levels": [{"charges": "+1/0", "above_valence_band_eV": 1.81, "below_conduction_band_eV": 1.33}], "formation_energy_with_fermi_level_at_valence_band_top_eV": {"+1": -1.46, "0": 0.35}, "formation_energy_with_fermi_level_in_mid_gap_eV": 0.11, "growth_for_these_energies": {"favours_the_defect": "most", "chemical_potentials_from_elements_at_0_K_eV": {"Bi": -0.72, "Pb": -1.0}, "in_equilibrium_with": ["solid U₂O₅ (structure by analogy)", "solid Bi₂UO₆ (structure by analogy)", "solid Pb₃U₄O₁₃ (structure by analogy)"]}, "unpaired_electrons": {"+1": 0, "0": 1}, "capture_of_a_carrier": {"charge_before": 0, "captures": "hole", "zero_phonon_line_eV": 1.81, "relaxation_energy_eV": 0.68, "mean_phonon_energy_meV": 78, "huang_rhys_factor": 8.7, "classical_barrier_to_nonradiative_capture_eV": 0.47, "emission_peak_if_radiative_eV": 1.13, "emission_width_at_300_K_eV": 0.57}}, "ground_state": {"method": "r²SCAN", "program": "our DFT code", "energy_above_hull_meV_per_atom": 0, "magnetic_order": "none"}, "notes_on_the_results": {"notes": ["Aligned by the mean electrostatic potential, HSE06's valence-band top lies 0.54 eV below r²SCAN's, and its conduction-band bottom 0.92 eV above r²SCAN's, whose gap is 1.68 eV with the supercell's settings. These values leave out spin–orbit coupling, which narrows the ground state's gap by 0.31 eV. Unless it is said below, a deep level stays put while those edges move, so its depth changes by that edge's shift.", "At a charge of +1, it has 5 O at 2.22 to 2.57 Å, where Pb had 5 O at 2.40 to 2.86 Å (of which 2 O are now 2.73 to 3.35 Å away), and lies 0.5 Å off the site. At a charge of 0, with one unpaired electron and 88% of the atoms' spin on one U, it has 5 O at 2.21 to 2.54 Å, where Pb had 5 O at 2.40 to 2.86 Å (of which 2 O are now 2.85 to 3.38 Å away), and lies 0.6 Å off the site. At a charge of −1, with two unpaired electrons and 88% of the atoms' spin on two U, it has 5 O at 2.14 to 2.89 Å, where Pb had 5 O at 2.40 to 2.86 Å.", "At a charge of 0 the defect can capture a hole from the valence-band top, which frees 1.81 eV. The atoms then move, by 2.5 amu^½ Å in mass-weighted distance, and give 0.68 eV to phonons, so the emission peaks at 1.13 eV. Of that relaxation, 0.25 eV is the correction for the cell's size, mostly for the ions' polarisation beyond it. The motion and its forces are only those within the cell. By the forces that set off that motion, the phonons' mean energy is 78 meV, and so the Huang–Rhys factor is 8.7. That makes the band 0.54 eV wide at half its height in the cold, and 0.57 eV at 300 K. The two states' parabolas cross 0.47 eV up, which is the classical barrier to capture without light. Any error in HSE06's gap passes into these energies. Stiff modes rule the phonons' mean energy, so the Huang–Rhys factor is a lower bound. In our tests in GaN, this method's emission peaks were 0.15 to 0.9 eV too low.", "Spin–orbit coupling is left out, and could move a level in the 6p shell of Bi by half an eV or more, though hardly one in its 6s shell. Much of the conduction-band bottom lies on U, whose 5f levels r²SCAN misplaces, so the defect's levels are less sure than usual.", "At a charge of −1, but for the move of the conduction-band bottom to HSE06's, electrons are bound hardly more deeply than in the perfect crystal, if at all, and may lie on the host. So that charge isn't counted. Whether a charge more negative than 0 is stable isn't known, since that turns on an energy that this method can't give.", "These numbers aren't settled, and are only for information. With the Fermi level at the valence-band top, the formation energy came out at 2.19 eV at a charge of −1. Counted from the valence-band top, the runs put the level (0/−1) at 1.84 eV.", "O₂ is taken as no richer than at 1000 K and 1 bar, and all else is at 0 K. With the Fermi level less than 1.46 eV above the valence-band top its energy is below zero, so it would form until it had pushed the Fermi level back."], "on_the_method": {"known_error": "Twenty donors' levels were 0.15 eV from measured ones on average, but the seven deeper than 0.1 eV were 0.4 off and the worst 1.4; formation energies were 0.5 eV off for Schottky and Frenkel pairs, nearly all in halides, and a like calculation of neutral oxygen vacancies was 0.8 eV off."}}, "run_times": {"this_property": ["Our DFT code, r²SCAN single point (24 atoms, 24 k-points): 27 s on 4 vCPUs (AMD EPYC).", "Our DFT code, HSE06 single point (24 atoms, 36 k-points): 97 s on 16 vCPUs (AMD EPYC).", "Our DFT code, r²SCAN single point with band energies (24 atoms, 54 k-points, bands at 4 k-points): 12 s on 4 vCPUs (AMD EPYC).", "Our DFT code, r²SCAN DFPT Γ-point phonons, permittivity and Born charges with their ground state (24 atoms, 48 k-points, 192-point k-mesh for the field's response in a reduced basis): 17 min on 16 vCPUs (AMD EPYC).", "pydefect, finite-size charge corrections, 15 runs: 2 to 3 s each on 4 vCPUs, summing to 35 s.", "Its runs, timed or not, include those on the perfect crystal, and any on an element, but not those behind its hull of competing phases."]}}